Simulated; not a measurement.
{"formula": "La6SbS5", "space_group": "C2/m", "property": "orbital make-up of the electronic states", "method": {"name": "r²SCAN+rVV10, with Löwdin's projections of the states", "program": "our DFT code", "known_error": "In our tests on 61 crystals, our DFT code and VASP agreed within 0.05 eV on a centre and 1 point on a share nine times in ten, but another choice of orbitals often changes a share by 10 to 60% of itself, and typically moves a centre by 0.1 eV, or by 0.3 for an early metal's d and 0.7 for a metal's p."}, "notes": ["Our DFT code projects the states on free atoms' orbitals, made orthogonal by Löwdin's method, and our own script averages over energy, so counts and shares are approximate.", "A shell's centre is the mean energy of the middle 80% of its filled states, over all its element's atoms, and its marks are the means around their 10% and 90% points. Its count includes its share of the bonds, so a formally empty shell has one too.", "Energies are from the Fermi level, and states are counted down to −12 eV, or −17 for La 5d, Sb 5s, Sb 5p and S 3p. A shell may have gaps between its marks, so its centre is a mean and needn't be a level. Weight in a distant band can pull a mark far out, and the centre too.", "Densities of states are of both spins, and are converged to about 5%, except beside narrow peaks and in dips. Those at the Fermi level are averaged over about 0.1 eV, so beside a steep edge they take in its tail.", "The rest of the states lies in shells that aren't named, such as most elements' outer s, or in no orbital, as between the atoms. Most metals' empty p shells aren't projected on, so their neighbours' counts and shares take in part of that weight.", "The d shell of La is wide enough to take in part of the neighbours' states, so its weight in the filled states and at the Fermi level can be too high.", "The f shell of La is empty in the free atom, so its count is mixed in from other states, and its weight in the filled states and at the Fermi level depends much on the projection.", "These states are calculated without spin–orbit coupling, which would split Sb 5p."], "structure": {"cell": {"a": 7.328, "b": 12.711, "c": 7.332, "beta": 109.62}, "sites": [["La", "4i", 0.2607, 0, 0.7404], ["La", "8j", 0.2393, 0.3262, 0.7385], ["Sb", "2a", 0, 0, 0], ["S", "2d", 0, 0.5, 0.5], ["S", "4g", 0, 0.3325, 0], ["S", "4h", 0, 0.1607, 0.5]], "relaxed_in": "r²SCAN+rVV10", "starting_structure": "a calculated one from the Alexandria database"}, "values": {"filled_shells": {"La 5d": {"electrons_per_atom": 2.1, "centre_eV": null, "lower_mark_eV": null, "upper_mark_eV": -0.3}, "La 4f": {"electrons_per_atom": 0.2, "centre_eV": -2.35, "lower_mark_eV": -4.8, "upper_mark_eV": -0.1}, "Sb 5s": {"electrons_per_atom": 1.4, "centre_eV": -9.37, "lower_mark_eV": -9.4, "upper_mark_eV": -8.8}, "Sb 5p": {"electrons_per_atom": 3.6, "centre_eV": -2.44, "lower_mark_eV": -3.4, "upper_mark_eV": -2.1}, "S 3p": {"electrons_per_atom": 4.5, "centre_eV": -4.56, "lower_mark_eV": -5.3, "upper_mark_eV": -3.9}}, "states_at_the_fermi_level_per_eV_per_atom": 0.49, "mean_states_per_eV_per_atom_in_ranges_from_the_fermi_level": {"−1.5 to 0 eV": 0.27, "−0.3 to 0 eV": 0.43, "0 to 0.3 eV": 0.54, "0 to 1.5 eV": 0.9}, "shares_at_the_fermi_level_percent": {"La 5d": 71, "La 4f": 16, "S 3p": 5, "Sb 5p": 2, "the rest": 6}, "states_at_the_fermi_level_per_eV_per_atom_of_its_element": {"La 5d": 0.69, "La 4f": 0.16, "Sb 5s": 0.002, "Sb 5p": 0.13, "S 3p": 0.053}}, "ground_state": {"method": "r²SCAN+rVV10", "program": "our DFT code", "energy_above_hull_meV_per_atom": 34, "magnetic_order": "none"}, "notes_on_the_results": {"notes": ["Part of La 5d lies far down, among the s bands, which pull its lower mark down to −9.2 eV, and can pull its centre too, which comes out at −3.29 eV, so neither is given as a value.", "Within 1.5 eV of the Fermi level the density of states, per eV and atom and averaged over about 0.1 eV, is highest (2.71) at the upper end of that range. Within 1.5 eV of the Fermi level it is lowest (0.074) at the lower end of that range."]}, "run_times": {"this_property": ["Our DFT code, r²SCAN+rVV10 single point with density of states (12 atoms, 180 k-points, 1,210-point k-mesh for the density of states): 71 s on 16 vCPUs (AMD EPYC)."]}}